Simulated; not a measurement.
{"formula": "CrFeAl2", "space_group": "Fm-3m", "property": "magnetic moments under pressure", "method": {"name": "r²SCAN, from cells of slightly less and more volume with the shape and atoms relaxed, at 0 K", "program": "dft", "known_error": "In our tests of r²SCAN on three strongly magnetic metals, the net moment's fall with pressure was within 12% of the measured one in two of them, but three times too small in YFe₂, and in 29 crystals whose d ln m/d ln V was 1 or more, another meta-GGA found no magnetic order in half, and typically differed by a factor of two in the rest."}, "notes": ["The remaining notes are on the crystal's structure and ground state.", "r²SCAN puts the magnetic metals Cr, Fe and Co too low in energy beside many of their compounds, so one that has been made can seem unstable, most of all where that element is among its competing phases.", "r²SCAN can give a metal moments that are too large, or that the real one lacks, and can choose the wrong order."], "structure": {"cell": {"a": 5.903}, "sites": [["Cr", "4a", 0, 0, 0], ["Fe", "4b", 0.5, 0.5, 0.5], ["Al", "8c", 0.25, 0.25, 0.25]], "relaxed_in": "r²SCAN", "starting_structure": "a calculated one from the Alexandria database"}, "values": {"log_moment_slope_with_log_volume": 1.32, "hydrostatic_bulk_modulus_GPa": 126}, "ground_state": {"method": "r²SCAN", "program": "dft", "energy_above_hull_meV_per_atom": 52, "magnetic_order": "ferromagnetic"}, "notes_on_the_results": {"notes": ["With 2% less and more volume (steps of 0.02 in ln V), and the shape and atoms relaxed, in the same magnetic order, the pressure changes by +2.70 and −2.34 GPa, which is a bulk modulus of 126 GPa.", "The integral of the spin density's size, which is 1.13 μB per atom, changes by −2.48% when squeezed and by +2.82% when stretched, so d ln m/d ln V is 1.32. The net moment changes by +0.042 and −0.070 μB per formula unit."]}, "run_times": {"this_property": ["r²SCAN relaxation in a fixed cell, 3 runs (4 atoms, 16×16×16 k-mesh, spin-polarised, 1 step): 6 to 12 s each on 16 vCPUs (Intel Xeon), summing to 27 s."]}}